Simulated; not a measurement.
{"formula": "K3Sb", "space_group": "Fm-3m", "property": "point defect", "of": {"defect": "Sn on Sb's site"}, "method": {"name": "HSE06 supercell at one k-point, with the atoms held where r²SCAN+rVV10 left them after a search in PBEsol, and corrected for its size", "program": "VASP 6.6.1, with our DFT code for the band gap and the permittivities, and pydefect 0.10.1 for the correction"}, "notes": ["Charges from +3 to −1 were calculated, in a supercell of 48 atoms whose images lie 11.9 Å apart. There, at one mean-value k-point, away from Γ, VASP relaxed 18 defect structures with PBEsol, and then, with r²SCAN+rVV10, the best at each charge that the defect held. A relaxation stops, often at its first step in the second functional, once it is predicted to gain under 4 meV more in the first or 8 meV in the second, and that gain is counted. One that runs out of steps may have up to 50 meV left. The size correction (after Kumagai and Oba) uses a static permittivity of 14.3.", "Each charge's spin was chosen at a k-point that splits degenerate levels, and in PBEsol unless another came close there, so a higher one may be the true one. Only the nearest neighbours are listed, so longer bonds may be left out.", "The remaining notes are on the crystal's structure and ground state.", "The gap in r²SCAN+rVV10 is typically 20 to 30% too narrow, by our tests.", "With spin–orbit coupling a gap in r²SCAN+rVV10 is usually too narrow, so it needn't be nearer the real one than the gap without."], "caution": "Some of these results are doubtful; see the notes after them.", "structure": {"cell": {"a": 8.382}, "sites": [["K", "4a", 0, 0, 0], ["K", "8c", 0.25, 0.25, 0.25], ["Sb", "4b", 0.5, 0.5, 0.5]], "relaxed_in": "r²SCAN+rVV10", "starting_structure": "a measured one from the Crystallography Open Database"}, "values": {"host_band_gap_eV": 1.47, "stable_charges": [1, 0, -1], "transition_levels": [{"charges": "+1/0", "above_valence_band_eV": 0.53, "below_conduction_band_eV": 0.94}, {"charges": "0/-1", "above_valence_band_eV": 1.16, "below_conduction_band_eV": 0.31}]}, "ground_state": {"method": "r²SCAN+rVV10", "program": "our DFT code", "energy_above_hull_meV_per_atom": 0, "magnetic_order": "none"}, "notes_on_the_results": {"notes": ["VASP then ran HSE06 on three of the defect's structures and on the perfect cell, with the atoms held. Those are the states that were stable in r²SCAN or might become so, and the hybrid hasn't tested any other charge. The valence-band top is the perfect cell's highest level, moved by r²SCAN's step from its k-point to the true top, and the gap of 1.5 eV is HSE06's by our DFT code. These values leave out spin–orbit coupling, which narrows the ground state's gap by 0.13 eV.", "As the Fermi level rises through the gap, the defect's charge goes from +1 to 0, then −1. (+1/0) lies 0.53 eV above the valence-band top and 0.94 eV below the conduction-band bottom. (0/−1) lies 1.16 eV above the valence-band top and 0.31 eV below the conduction-band bottom.", "Counting from the valence-band top, the study from r²SCAN+rVV10's energies, in the same gap, has (+1/0) at 0.55 eV; (0/−1) at 1.18 eV.", "At a charge of −1, it has 14 K at 3.62 to 4.32 Å, where Sb had 14 K at 3.63 to 4.19 Å. At a charge of 0, with one unpaired electron and 58% of the atoms' spin on one Sn, it has 14 K at 3.63 to 4.41 Å, where Sb had 14 K at 3.63 to 4.19 Å. At a charge of +1, with two unpaired electrons and 62% of the atoms' spin on one Sn, it has 14 K at 3.67 to 4.36 Å, where Sb had 14 K at 3.63 to 4.19 Å.", "Another form of this crystal is 1 meV per atom lower, so this one may be unstable to a distortion that this supercell can't hold."], "on_the_method": {"known_error": "Only two deep acceptors' levels were checked, which were 0.06 and 0.13 eV deeper than measured."}}, "run_times": {"this_property": ["Our DFT code, r²SCAN single point, 2 runs (4 atoms): 6 s (4×4×4 k-mesh) and 6 s (7×7×7 k-mesh) on 4 vCPUs (AMD EPYC).", "Our DFT code, r²SCAN single point with band energies, 2 runs (4 atoms, 4×4×4 k-mesh): 5 s (bands at 2 k-points) and 7 s (bands at 32 k-points) on 4 vCPUs (AMD EPYC).", "Our DFT code, HSE06 single point (4 atoms, 5×5×5 k-mesh): 11 s on 16 vCPUs (AMD EPYC).", "Our DFT code, r²SCAN single point with band energies (4 atoms, 5×5×5 k-mesh, bands at 4 k-points): 5 s on 4 vCPUs (AMD EPYC).", "Our DFT code, r²SCAN DFPT Γ-point phonons, permittivity and Born charges with their ground state (4 atoms, 6×6×6 k-mesh, further k-points of its own for the field's response): 28 s on 4 vCPUs (AMD EPYC).", "pydefect, finite-size charge corrections, 19 runs: 2 s each on 4 vCPUs, summing to 38 s.", "Its runs, timed or not, include those on the perfect crystal, and the semilocal search for the defect's structures."]}}